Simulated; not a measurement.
{"material": "ScGe on Cd₂SeTe(001)", "family": "metallic compounds on III–V and II–VI semiconductors", "design": {"semiconductor": "Cd2SeTe", "face": "(001)", "contact": "ScGe"}, "name": "ScGe on Cd₂SeTe(001)", "semiconductor": "Cd2SeTe", "semiconductor_face": "(001)", "contact": "ScGe", "contact_structure": "CrB type", "contact_space_group": "Cmcm", "spin": "none, so any magnetic order is left out", "terminating_element": null, "segregated_element": null, "method": "Periodic cells of alternating semiconductor and contact, each with two interfaces and its own orientation of the contact, which takes the strain. The learned potential PET-MAD chose each cell's endings and arrangement. Our DFT code then relaxed all but the semiconductor's middle in r²SCAN (PAW, 480 eV). A barrier joins r²SCAN's Fermi level to the bulk's HSE06 band edges through the electrostatic potential in that middle, with spin–orbit coupling in the valence edge. It and the interface energy are means of the cell's two interfaces. The interface energy is against the bulk semiconductor and the strained contact, whose strain energy is the learned potential's, at the chemical potentials given, which are in the middle of any range that is left free, and against the pure element for any added atoms. That with no reservoir has each cell at the potentials that favour it least, of those that the two crystals allow with the difference between the two mixed elements held as given. A relaxation has settled once its forces are under 0.12 eV/Å and the next step promises under 0.03 eV, or once they are under 0.35 eV/Å and two steps have gained under 0.03 eV.", "check_against_measurements": {"summary": "This method failed its comparison with measurements on such contacts. Against 47 published barriers of cleanly laid contacts on III–V crystals, nearly all pure metals and two on an antimony-covered face, it was 0.30 eV off (root mean square), and 0.19 eV too low on average. The difference between two contacts on one crystal was 0.22 eV off, which is worse than the 0.17 eV of predicting none, though the difference between two semiconductors under one metal did beat that. These compounds, the ordered alloys and interface energies are unchecked. So these values are this method's, and aren't known to be a real contact's.", "properties": {}}, "notes": ["every interface is clean and at 0 K; the search lets the outer 3 to 4 Å of each crystal mix, which for a reactive metal can take up most or all of the contact, as that may be only 11 Å thick", "the search is short and can miss the lowest arrangement, and the barriers have no image lowering or band bending", "the k-mesh is shifted to leave out the zone's centre, so states at a band's very edge aren't sampled; a negative barrier means that the Fermi level lies in the band, and its size is rough", "VASP supplied the band edges' small steps from the k-mesh to the true extrema, and the spin–orbit shift", "the two mixed elements' chemical potentials differ as the energies of formation of CdSe and CdTe do, or as nearly as the contact allows", "Cd₂SeTe is an ordered crystal, which stands for the alloy with equal parts", "a parent compound's calculated gap is 0.2 to 0.4 eV too narrow, so this crystal's is probably narrower than the real alloy's", "the comparison with measurements above has no II–VI crystal; in a separate one, electron barriers on ZnS, ZnTe and CdTe were nearly 0.4 eV too low"], "caution": "Some of these results are doubtful; see the notes after them.", "electron_barrier_eV": -0.14, "hole_barrier_eV": 1.23, "hse06_band_gap_eV": 1.1, "interface_energy_J_per_m2": -0.67, "interface_energy_with_no_reservoir_J_per_m2": 0.39, "values_are": "means over the cells", "cells_without_a_result": 0, "barrier_standard_error_eV": 0.19, "barrier_standard_error_is": "from these cells' scatter", "chemical_potentials_against_the_elements_eV": {"Cd": -0.55, "Se": -0.95, "Te": -0.55, "Sc": -0.91, "Ge": -0.91}, "cells": [{"contact_face": "(010)", "contact_strains_percent": [6.9, 0.3], "area_angstrom2": 81.0, "formula": "Cd32Ge20Sc29Se22Te16", "electron_barrier_eV": -0.32, "hole_barrier_eV": 1.42, "interface_energy_J_per_m2": -0.9, "rough_electron_barriers_at_the_semiconductors_upper_and_lower_faces_from_the_field_in_its_middle_eV": [-0.19, -0.46], "depth_of_the_deepest_atom_whose_bonding_differs_from_the_bulks_angstrom": 3.7, "k_mesh": [4, 4, 1], "largest_force_eV_per_angstrom": 0.064, "relaxation_settled": true, "thickest_mixed_layer_angstrom": 0.0, "contact_atoms": 49, "contact_atoms_over_3.6_angstrom_from_the_semiconductors": 30, "structure_from_the_learned_potential": {"lattice_angstrom": [[9.0, 0.0, 0.0], [0.0, 9.002, 0.0], [2.419, -2.305, 39.718]], "species": ["Ge", "Ge", "Ge", "Ge", "Ge", "Sc", "Sc", "Sc", "Sc", "Sc", "Sc", "Sc", "Sc", "Sc", "Se", "Se", "Se", "Se", "Se", "Cd", "Cd", "Cd", "Te", "Te", "Te", "Cd", "Te", "Cd", "Cd", "Cd", "Cd", "Se", "Se", "Se", "Se", "Cd", "Cd", "Cd", "Cd", "Te", "Te", "Te", "Te", "Cd", "Cd", "Cd", "Cd", "Se", "Se", "Se", "Se", "Cd", "Cd", "Cd", "Cd", "Te", "Te", "Te", "Te", "Cd", "Cd", "Cd", "Cd", "Se", "Se", "Se", "Se", "Cd", "Cd", "Cd", "Cd", "Te", "Te", "Te", "Te", "Cd", "Cd", "Cd", "Cd", "Se", "Se", "Se", "Se", "Se", "Sc", "Sc", "Sc", "Sc", "Sc", "Sc", "Sc", "Sc", "Sc", "Sc", "Ge", "Ge", "Ge", "Ge", "Ge", "Ge", "Ge", "Ge", "Ge", "Ge", "Sc", "Sc", "Sc", "Sc", "Sc", "Sc", "Sc", "Sc", "Sc", "Sc", "Ge", "Ge", "Ge", "Ge", "Ge"], "cartesian_positions_angstrom": [[4.819, 7.049, -17.881], [6.544, 3.434, -17.794], [8.32, 8.796, -17.721], [2.92, 1.59, -17.712], [1.174, 5.212, -17.709], [5.663, 0.788, -17.446], [0.272, 2.523, -17.426], [7.513, 6.088, -17.424], [3.863, 4.31, -17.424], [2.063, 7.918, -17.39], [6.516, 3.447, -15.143], [2.944, 1.481, -14.998], [1.1, 5.229, -14.938], [8.292, 8.782, -14.928], [5.657, 0.817, -14.832], [7.481, 6.071, -14.789], [0.23, 2.489, -14.768], [3.75, 4.127, -14.751], [1.889, 7.921, -14.729], [6.368, 2.041, -12.319], [6.86, 4.74, -12.292], [3.394, 4.43, -11.955], [8.117, 8.883, -11.945], [0.692, 5.187, -11.859], [3.506, 1.6, -11.701], [0.7, 2.218, -11.533], [4.976, 6.583, -11.145], [4.331, 8.985, -9.378], [0.131, 3.651, -9.144], [8.856, 0.828, -9.088], [4.644, 4.952, -8.909], [6.58, 9.025, -7.895], [6.932, 4.497, -7.784], [2.153, -0.032, -7.864], [2.339, 4.502, -7.806], [6.75, 6.751, -6.324], [6.75, 2.25, -6.324], [2.25, 6.751, -6.324], [2.25, 2.25, -6.324], [0.0, 6.751, -4.631], [0.0, 2.25, -4.631], [4.5, 6.751, -4.631], [4.5, 2.25, -4.631], [0.0, 0.0, -2.94], [0.0, 4.501, -2.94], [4.5, 0.0, -2.94], [4.5, 4.501, -2.94], [6.75, 9.002, -1.47], [6.75, 4.501, -1.47], [2.25, 0.0, -1.47], [2.25, 4.501, -1.47], [6.75, 6.751, 0.0], [6.75, 2.25, 0.0], [2.25, 6.751, 0.0], [2.25, 2.25, 0.0], [0.0, 6.751, 1.693], [0.0, 2.25, 1.693], [4.5, 6.751, 1.693], [4.5, 2.25, 1.693], [0.0, 0.0, 3.384], [0.0, 4.501, 3.384], [4.5, 0.0, 3.384], [4.5, 4.501, 3.384], [6.75, 9.002, 4.854], [6.75, 4.501, 4.854], [2.25, 0.0, 4.854], [2.25, 4.501, 4.854], [6.75, 6.751, 6.324], [6.75, 2.25, 6.324], [2.25, 6.751, 6.324], [2.25, 2.25, 6.324], [-0.026, 6.982, 8.125], [-0.038, 2.273, 8.003], [4.526, 6.513, 8.126], [4.539, 2.216, 8.001], [3.276, 4.268, 9.49], [1.232, 0.224, 9.503], [0.58, 4.608, 9.446], [3.925, -0.114, 9.45], [5.826, 8.564, 11.876], [7.652, 4.924, 11.876], [0.344, 1.354, 12.006], [4.136, 3.131, 12.004], [2.238, 6.747, 12.042], [1.455, 4.092, 12.329], [3.038, 0.406, 12.337], [4.963, 5.886, 12.4], [8.525, 7.605, 12.42], [6.743, 2.245, 12.432], [5.777, 8.527, 14.628], [7.613, 4.915, 14.63], [3.994, 3.125, 14.689], [0.39, 1.31, 14.692], [2.193, 6.714, 14.701], [1.32, 4.024, 15.032], [3.105, 0.43, 15.033], [4.924, 5.836, 15.034], [6.709, 2.233, 15.051], [8.491, 7.618, 15.054], [2.928, 4.838, 16.928], [6.554, 6.652, 16.876], [4.743, 1.236, 16.899], [1.139, 8.437, 16.919], [8.35, 3.052, 16.896], [3.854, 7.545, 17.335], [7.456, 0.356, 17.318], [5.659, 3.956, 17.314], [2.068, 2.145, 17.338], [0.251, 5.746, 17.341], [2.857, 4.789, 19.667], [6.405, 6.638, 19.628], [4.663, 1.181, 19.653], [1.045, 8.405, 19.649], [8.267, 2.955, 19.62], [3.751, 7.502, 20.079], [7.373, 0.314, 20.041], [5.6, 3.922, 20.057], [2.006, 2.108, 20.07], [0.112, 5.678, 20.116]]}, "structure_relaxed_in_r2scan": {"lattice_angstrom": [[9.0, 0.0, 0.0], [0.0, 9.002, 0.0], [2.729, -2.177, 39.77]], "species": ["Ge", "Ge", "Ge", "Ge", "Ge", "Sc", "Sc", "Sc", "Sc", "Sc", "Sc", "Sc", "Sc", "Sc", "Se", "Se", "Se", "Se", "Se", "Cd", "Cd", "Cd", "Te", "Te", "Te", "Cd", "Te", "Cd", "Cd", "Cd", "Cd", "Se", "Se", "Se", "Se", "Cd", "Cd", "Cd", "Cd", "Te", "Te", "Te", "Te", "Cd", "Cd", "Cd", "Cd", "Se", "Se", "Se", "Se", "Cd", "Cd", "Cd", "Cd", "Te", "Te", "Te", "Te", "Cd", "Cd", "Cd", "Cd", "Se", "Se", "Se", "Se", "Cd", "Cd", "Cd", "Cd", "Te", "Te", "Te", "Te", "Cd", "Cd", "Cd", "Cd", "Se", "Se", "Se", "Se", "Se", "Sc", "Sc", "Sc", "Sc", "Sc", "Sc", "Sc", "Sc", "Sc", "Sc", "Ge", "Ge", "Ge", "Ge", "Ge", "Ge", "Ge", "Ge", "Ge", "Ge", "Sc", "Sc", "Sc", "Sc", "Sc", "Sc", "Sc", "Sc", "Sc", "Sc", "Ge", "Ge", "Ge", "Ge", "Ge"], "cartesian_positions_angstrom": [[4.71, 7.022, -17.899], [6.541, 3.446, -17.816], [8.304, 8.823, -17.731], [2.924, 1.61, -17.731], [1.167, 5.236, -17.711], [5.624, 0.753, -17.471], [0.238, 2.525, -17.444], [7.432, 6.117, -17.46], [3.82, 4.302, -17.431], [2.005, 7.935, -17.4], [6.532, 3.484, -15.182], [2.98, 1.497, -15.03], [1.132, 5.27, -14.984], [8.314, 8.811, -14.975], [5.707, 0.858, -14.844], [7.515, 6.106, -14.814], [0.245, 2.538, -14.783], [3.759, 4.132, -14.751], [1.876, 7.946, -14.735], [6.379, 2.073, -12.347], [6.921, 4.789, -12.348], [3.442, 4.497, -12.022], [8.155, 8.932, -11.902], [0.722, 5.221, -11.735], [3.549, 1.649, -11.625], [0.701, 2.273, -11.642], [5.03, 6.598, -11.083], [4.322, 8.994, -9.352], [0.156, 3.655, -9.146], [8.846, 0.879, -9.104], [4.644, 4.93, -8.901], [6.58, 9.026, -7.864], [6.934, 4.496, -7.766], [2.143, -0.034, -7.832], [2.354, 4.504, -7.768], [6.75, 6.751, -6.324], [6.75, 2.25, -6.324], [2.25, 6.751, -6.324], [2.25, 2.25, -6.324], [0.0, 6.751, -4.631], [0.0, 2.25, -4.631], [4.5, 6.751, -4.631], [4.5, 2.25, -4.631], [0.0, 0.0, -2.94], [0.0, 4.501, -2.94], [4.5, 0.0, -2.94], [4.5, 4.501, -2.94], [6.75, 9.002, -1.47], [6.75, 4.501, -1.47], [2.25, 0.0, -1.47], [2.25, 4.501, -1.47], [6.75, 6.751, 0.0], [6.75, 2.25, 0.0], [2.25, 6.751, 0.0], [2.25, 2.25, 0.0], [0.0, 6.751, 1.693], [0.0, 2.25, 1.693], [4.5, 6.751, 1.693], [4.5, 2.25, 1.693], [0.0, 0.0, 3.384], [0.0, 4.501, 3.384], [4.5, 0.0, 3.384], [4.5, 4.501, 3.384], [6.75, 9.002, 4.854], [6.75, 4.501, 4.854], [2.25, 0.0, 4.854], [2.25, 4.501, 4.854], [6.75, 6.751, 6.324], [6.75, 2.25, 6.324], [2.25, 6.751, 6.324], [2.25, 2.25, 6.324], [-0.024, 7.018, 8.102], [-0.04, 2.264, 7.982], [4.519, 6.475, 8.105], [4.539, 2.223, 7.99], [3.202, 4.244, 9.525], [1.281, 0.244, 9.529], [0.496, 4.625, 9.47], [3.986, -0.137, 9.477], [5.81, 8.549, 11.904], [7.623, 4.919, 11.891], [0.32, 1.333, 12.009], [4.103, 3.126, 12.02], [2.215, 6.734, 12.06], [1.428, 4.077, 12.352], [3.006, 0.39, 12.36], [4.939, 5.88, 12.415], [8.5, 7.588, 12.415], [6.716, 2.24, 12.435], [5.754, 8.527, 14.649], [7.592, 4.907, 14.64], [3.978, 3.118, 14.701], [0.378, 1.302, 14.693], [2.177, 6.713, 14.716], [1.291, 4.009, 15.038], [3.078, 0.422, 15.047], [4.899, 5.822, 15.056], [6.685, 2.223, 15.062], [8.466, 7.61, 15.058], [2.967, 4.854, 16.956], [6.58, 6.662, 16.905], [4.767, 1.254, 16.948], [1.167, 8.464, 16.945], [8.365, 3.07, 16.915], [3.871, 7.556, 17.36], [7.475, 0.367, 17.341], [5.674, 3.959, 17.348], [2.091, 2.166, 17.354], [0.285, 5.764, 17.34], [2.928, 4.835, 19.709], [6.495, 6.661, 19.647], [4.722, 1.223, 19.691], [1.127, 8.442, 19.674], [8.332, 3.01, 19.638], [3.816, 7.529, 20.096], [7.419, 0.336, 20.072], [5.654, 3.952, 20.105], [2.02, 2.132, 20.083], [0.185, 5.716, 20.076]]}}, {"contact_face": "(021)", "contact_strains_percent": [5.7, 1.1], "area_angstrom2": 81.0, "formula": "Cd32Ge24Sc30Se22Te18", "electron_barrier_eV": 0.05, "hole_barrier_eV": 1.04, "interface_energy_J_per_m2": -0.44, "k_mesh": [4, 4, 1], "largest_force_eV_per_angstrom": 0.066, "relaxation_settled": true, "thickest_mixed_layer_angstrom": 0.0, "contact_atoms": 54, "contact_atoms_over_3.6_angstrom_from_the_semiconductors": 39, "structure_from_the_learned_potential": {"lattice_angstrom": [[9.0, 0.0, 0.0], [0.0, 9.002, 0.0], [4.672, 2.96, 42.014]], "species": ["Sc", "Sc", "Sc", "Sc", "Sc", "Sc", "Ge", "Ge", "Ge", "Ge", "Ge", "Ge", "Sc", "Sc", "Sc", "Sc", "Sc", "Sc", "Se", "Se", "Se", "Se", "Se", "Te", "Cd", "Cd", "Cd", "Cd", "Te", "Te", "Te", "Te", "Cd", "Cd", "Cd", "Cd", "Se", "Se", "Se", "Se", "Cd", "Cd", "Cd", "Cd", "Te", "Te", "Te", "Te", "Cd", "Cd", "Cd", "Cd", "Se", "Se", "Se", "Se", "Cd", "Cd", "Cd", "Cd", "Te", "Te", "Te", "Te", "Cd", "Cd", "Cd", "Cd", "Se", "Se", "Se", "Se", "Cd", "Cd", "Cd", "Cd", "Te", "Te", "Te", "Te", "Cd", "Cd", "Cd", "Cd", "Se", "Se", "Te", "Se", "Se", "Se", "Sc", "Sc", "Sc", "Sc", "Sc", "Sc", "Ge", "Ge", "Ge", "Ge", "Ge", "Ge", "Sc", "Sc", "Sc", "Sc", "Sc", "Sc", "Ge", "Ge", "Ge", "Ge", "Ge", "Ge", "Sc", "Sc", "Sc", "Sc", "Sc", "Sc", "Ge", "Ge", "Ge", "Ge", "Ge", "Ge"], "cartesian_positions_angstrom": [[7.685, 3.335, -19.58], [1.673, 0.344, -19.572], [4.677, 6.329, -19.561], [5.301, 0.953, -19.447], [8.294, 6.958, -19.441], [2.293, 3.943, -19.429], [7.893, 0.573, -18.236], [4.883, 3.508, -18.204], [1.874, 6.541, -18.184], [3.703, 8.379, -17.767], [6.692, 5.344, -17.751], [0.706, 2.348, -17.648], [3.916, 5.509, -16.534], [6.958, 2.629, -16.531], [0.926, 8.631, -16.526], [0.253, 4.972, -16.451], [6.199, 7.94, -16.447], [3.352, 1.826, -16.343], [8.394, 7.177, -15.141], [2.431, 4.031, -15.034], [5.575, 1.111, -14.983], [4.925, 6.654, -14.52], [2.089, 0.465, -14.335], [7.96, 3.836, -14.09], [1.531, 2.547, -12.78], [2.836, 7.397, -12.785], [7.001, 6.24, -12.71], [6.33, 2.15, -12.469], [0.379, 6.698, -11.193], [3.996, 2.351, -11.038], [4.819, 6.84, -10.857], [8.647, 2.093, -10.758], [0.008, 4.534, -9.334], [4.46, 4.528, -9.258], [4.52, 0.149, -9.257], [0.042, 8.751, -9.256], [6.774, 8.999, -7.81], [6.747, 4.513, -7.843], [2.271, -0.011, -7.8], [2.214, 4.503, -7.807], [6.75, 6.751, -6.324], [6.75, 2.25, -6.324], [2.25, 6.751, -6.324], [2.25, 2.25, -6.324], [0.0, 6.751, -4.631], [0.0, 2.25, -4.631], [4.5, 6.751, -4.631], [4.5, 2.25, -4.631], [0.0, 0.0, -2.94], [0.0, 4.501, -2.94], [4.5, 0.0, -2.94], [4.5, 4.501, -2.94], [6.75, 9.002, -1.47], [6.75, 4.501, -1.47], [2.25, 0.0, -1.47], [2.25, 4.501, -1.47], [6.75, 6.751, 0.0], [6.75, 2.25, 0.0], [2.25, 6.751, 0.0], [2.25, 2.25, 0.0], [0.0, 6.751, 1.693], [0.0, 2.25, 1.693], [4.5, 6.751, 1.693], [4.5, 2.25, 1.693], [0.0, 0.0, 3.384], [0.0, 4.501, 3.384], [4.5, 0.0, 3.384], [4.5, 4.501, 3.384], [6.75, 9.002, 4.854], [6.75, 4.501, 4.854], [2.25, 0.0, 4.854], [2.25, 4.501, 4.854], [6.75, 6.751, 6.324], [6.75, 2.25, 6.324], [2.25, 6.751, 6.324], [2.25, 2.25, 6.324], [-0.034, 6.39, 7.877], [0.059, 1.956, 8.163], [4.478, 7.062, 8.106], [4.543, 2.518, 8.023], [4.73, 4.841, 9.738], [4.434, 0.383, 9.813], [8.58, 8.549, 9.716], [0.777, 4.099, 9.833], [6.579, 0.315, 11.406], [3.207, 3.467, 11.436], [0.604, 6.458, 11.43], [5.99, 5.811, 12.041], [3.069, -0.002, 12.166], [8.902, 2.972, 12.262], [5.273, 8.034, 13.435], [2.142, 2.172, 13.504], [4.438, 4.432, 13.569], [7.441, 1.434, 13.622], [8.143, 5.179, 13.584], [1.617, 7.524, 13.716], [4.749, 1.694, 14.761], [1.744, 4.717, 14.877], [7.734, 7.699, 14.853], [0.557, 0.542, 15.299], [3.608, 6.508, 15.302], [6.519, 3.506, 15.325], [3.154, 0.101, 16.537], [9.137, 3.106, 16.545], [6.152, 6.1, 16.547], [0.769, 6.722, 16.684], [3.765, 3.709, 16.669], [6.756, 0.72, 16.677], [6.335, 3.295, 17.89], [0.338, 0.296, 17.886], [3.352, 6.294, 17.895], [8.168, 5.126, 18.28], [2.169, 2.122, 18.27], [5.174, 8.126, 18.276], [4.733, 1.68, 19.494], [7.737, 7.689, 19.501], [1.732, 4.682, 19.488], [2.381, 8.328, 19.62], [5.385, 5.335, 19.626], [8.38, 2.327, 19.623], [7.941, 4.891, 20.844], [1.942, 1.888, 20.839], [4.949, 7.898, 20.846], [0.774, 6.717, 21.222], [3.776, 3.727, 21.216], [6.773, 0.724, 21.237]]}, "structure_relaxed_in_r2scan": {"lattice_angstrom": [[9.0, 0.0, 0.0], [0.0, 9.002, 0.0], [4.672, 2.97, 42.011]], "species": ["Sc", "Sc", "Sc", "Sc", "Sc", "Sc", "Ge", "Ge", "Ge", "Ge", "Ge", "Ge", "Sc", "Sc", "Sc", "Sc", "Sc", "Sc", "Se", "Se", "Se", "Se", "Se", "Te", "Cd", "Cd", "Cd", "Cd", "Te", "Te", "Te", "Te", "Cd", "Cd", "Cd", "Cd", "Se", "Se", "Se", "Se", "Cd", "Cd", "Cd", "Cd", "Te", "Te", "Te", "Te", "Cd", "Cd", "Cd", "Cd", "Se", "Se", "Se", "Se", "Cd", "Cd", "Cd", "Cd", "Te", "Te", "Te", "Te", "Cd", "Cd", "Cd", "Cd", "Se", "Se", "Se", "Se", "Cd", "Cd", "Cd", "Cd", "Te", "Te", "Te", "Te", "Cd", "Cd", "Cd", "Cd", "Se", "Se", "Te", "Se", "Se", "Se", "Sc", "Sc", "Sc", "Sc", "Sc", "Sc", "Ge", "Ge", "Ge", "Ge", "Ge", "Ge", "Sc", "Sc", "Sc", "Sc", "Sc", "Sc", "Ge", "Ge", "Ge", "Ge", "Ge", "Ge", "Sc", "Sc", "Sc", "Sc", "Sc", "Sc", "Ge", "Ge", "Ge", "Ge", "Ge", "Ge"], "cartesian_positions_angstrom": [[7.694, 3.342, -19.572], [1.687, 0.351, -19.572], [4.692, 6.341, -19.568], [5.29, 0.932, -19.45], [8.277, 6.945, -19.444], [2.287, 3.93, -19.43], [7.883, 0.559, -18.234], [4.879, 3.494, -18.214], [1.878, 6.532, -18.217], [3.678, 8.348, -17.723], [6.669, 5.308, -17.701], [0.684, 2.337, -17.624], [3.959, 5.546, -16.52], [6.982, 2.656, -16.498], [0.977, 8.655, -16.509], [0.273, 4.984, -16.496], [6.22, 7.938, -16.446], [3.336, 1.856, -16.347], [8.431, 7.166, -15.182], [2.453, 4.075, -15.055], [5.546, 1.108, -15.008], [4.96, 6.657, -14.461], [2.079, 0.481, -14.289], [8.011, 3.84, -14.047], [1.484, 2.574, -12.801], [2.883, 7.408, -12.816], [7.008, 6.252, -12.724], [6.311, 2.16, -12.523], [0.375, 6.705, -11.179], [3.997, 2.349, -11.028], [4.809, 6.83, -10.82], [8.626, 2.09, -10.738], [-0.003, 4.536, -9.337], [4.458, 4.516, -9.242], [4.514, 0.143, -9.246], [0.04, 8.765, -9.244], [6.768, 8.998, -7.777], [6.747, 4.514, -7.811], [2.27, -0.01, -7.772], [2.205, 4.502, -7.784], [6.75, 6.751, -6.324], [6.75, 2.25, -6.324], [2.25, 6.751, -6.324], [2.25, 2.25, -6.324], [0.0, 6.751, -4.631], [0.0, 2.25, -4.631], [4.5, 6.751, -4.631], [4.5, 2.25, -4.631], [0.0, 0.0, -2.94], [0.0, 4.501, -2.94], [4.5, 0.0, -2.94], [4.5, 4.501, -2.94], [6.75, 9.002, -1.47], [6.75, 4.501, -1.47], [2.25, 0.0, -1.47], [2.25, 4.501, -1.47], [6.75, 6.751, 0.0], [6.75, 2.25, 0.0], [2.25, 6.751, 0.0], [2.25, 2.25, 0.0], [0.0, 6.751, 1.693], [0.0, 2.25, 1.693], [4.5, 6.751, 1.693], [4.5, 2.25, 1.693], [0.0, 0.0, 3.384], [0.0, 4.501, 3.384], [4.5, 0.0, 3.384], [4.5, 4.501, 3.384], [6.75, 9.002, 4.854], [6.75, 4.501, 4.854], [2.25, 0.0, 4.854], [2.25, 4.501, 4.854], [6.75, 6.751, 6.324], [6.75, 2.25, 6.324], [2.25, 6.751, 6.324], [2.25, 2.25, 6.324], [-0.033, 6.369, 7.855], [0.059, 1.942, 8.162], [4.473, 7.082, 8.11], [4.542, 2.559, 8.006], [4.701, 4.899, 9.811], [4.401, 0.444, 9.841], [8.55, 8.494, 9.725], [0.811, 4.046, 9.886], [6.571, 0.344, 11.349], [3.222, 3.377, 11.374], [0.624, 6.425, 11.397], [6.008, 5.84, 12.081], [3.044, -0.022, 12.192], [8.906, 2.956, 12.304], [5.262, 8.048, 13.45], [2.131, 2.162, 13.544], [4.397, 4.408, 13.515], [7.421, 1.387, 13.596], [8.161, 5.178, 13.594], [1.593, 7.491, 13.715], [4.765, 1.713, 14.726], [1.779, 4.738, 14.843], [7.768, 7.72, 14.811], [0.575, 0.553, 15.327], [3.628, 6.518, 15.321], [6.527, 3.511, 15.329], [3.174, 0.117, 16.542], [9.156, 3.128, 16.548], [6.174, 6.111, 16.557], [0.763, 6.715, 16.686], [3.765, 3.705, 16.673], [6.75, 0.714, 16.673], [6.336, 3.293, 17.895], [0.333, 0.295, 17.909], [3.357, 6.29, 17.906], [8.164, 5.116, 18.283], [2.158, 2.109, 18.277], [5.164, 8.114, 18.283], [4.733, 1.686, 19.485], [7.742, 7.692, 19.504], [1.739, 4.688, 19.493], [2.386, 8.334, 19.622], [5.388, 5.339, 19.632], [8.384, 2.337, 19.623], [7.957, 4.908, 20.839], [1.959, 1.906, 20.837], [4.968, 7.919, 20.838], [0.783, 6.724, 21.214], [3.78, 3.734, 21.213], [6.779, 0.736, 21.216]]}}], "notes_on_the_results": {"notes": ["in cells 1 and 2 the two interfaces together are rich in the semiconductor's anions, as the search could choose among a face's endings and add atoms; a real contact with fewer to draw on could have another barrier", "at electron barriers under 0.14 eV the Fermi level is inside r²SCAN's own conduction band, whose electrons may hold the barrier up", "a negative interface energy may mean that the two crystals gain by reacting, or may come from where a free chemical potential was put in its range. The barrier is that of the arrangements found, and another search could give a different one", "the search could add or remove atoms at the chemical potentials given, as if from a reservoir, and the interface energy includes what that gained; had the two crystals been their only source, with pure elements left over or the alloy's proportions shifted, the same cells would give 0.39 J/m², or less if those elements reacted in turn", "along (001) this ordered alloy is a stack of pure planes, and the search tried only three of each face's four endings, so which parent compound's layer meets the contact, and a surplus of up to a plane, may come from that limit or from only a slight preference"]}, "run_times": ["structure search with the learned potential PET-MAD, 2 runs (119 to 126 atoms): 672 to 970 s each on 16 vCPUs (AMD EPYC).", "r²SCAN relaxation in our DFT code, 2 runs (119 to 126 atoms): 312 to 357 s each on 16 vCPUs (AMD EPYC, Intel Xeon).", "r²SCAN single point in our DFT code (119 atoms): 370 s on 60 vCPUs (AMD EPYC).", "r²SCAN single point in our DFT code (126 atoms): 171 s on 60 vCPUs (AMD EPYC)."]}